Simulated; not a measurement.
{"formula": "YNiPuO6", "space_group": "P-31c", "property": "band gap", "method": {"name": "HSE06, without phonons or spin–orbit coupling", "program": "dft", "known_error": "We have no test on such magnets, and in our tests on four magnetic dioxides of actinides HSE06 missed the measured gap by 0.3 eV on average."}, "notes": ["Excitations within a partly filled d shell can absorb light far below this gap.", "Spin–orbit coupling, which is left out, splits a partly filled f shell, and may change this gap markedly.", "The remaining notes are on the crystal's structure and ground state.", "A partly filled 5f shell has several states in r²SCAN, and a calculation can end in one that is up to 0.1 eV per atom above the lowest, with another gap and another ranking of the magnetic orders.", "r²SCAN puts the filled 5f levels of plutonium too high and the empty ones too low, so the real gap may be much wider than r²SCAN's, as it was by 1.5 to 2 eV in our tests of three dioxides.", "r²SCAN+U can choose the wrong magnetic order, or give one to a crystal that really has none."], "caution": "The crystal's structure or ground state is in some doubt; see the notes after the results.", "values": {"band_gap_eV": 2.68, "gap_type": "direct", "valence_top_at": "M", "conduction_bottom_at": "M", "least_direct_gap_eV": 2.68, "band_gap_with_spin_orbit_eV": null, "sizes_of_the_largest_moments_within_atomic_spheres_μB": {"Ni": 1.7, "Pu": 1.35, "O": 0.14}}, "structure": {"cell": {"a": 5.216, "c": 9.933}, "sites": [["Y", "2b", 0, 0, 0], ["Ni", "2c", "1/3", "2/3", 0.25], ["Pu", "2d", "2/3", "1/3", 0.25], ["O", "12i", 0.0087, 0.3548, 0.6374]], "relaxed_in": "r²SCAN+U (U = 2.4 eV on Ni)", "starting_structure": "a calculated one from the Alexandria database"}, "ground_state": {"method": "r²SCAN+U", "program": "dft", "energy_above_hull_meV_per_atom": 70, "band_gap_eV": 1.57, "band_gap_with_spin_orbit_eV": 1.19, "magnetic_order": "antiferromagnetic"}, "notes_on_the_results": {"notes": ["The conduction bands are as low at Γ, to within 0.01 eV.", "HSE06 with spin–orbit coupling isn't set up here for magnets. The change that the coupling makes in r²SCAN+U would leave a gap of 2.30 eV, but what it does to this partly filled shell there needn't hold in HSE06.", "The remaining notes are on the crystal's structure and ground state.", "The ground state's moments on plutonium are the spins alone, without the orbital moments that spin–orbit coupling brings. The real moments on plutonium, and their order, may be quite different, or they may vanish."]}, "run_times": {"this_property": ["HSE06 single point with band energies, 2 runs (18 atoms, 48 k-points, bands at 2 k-points, spin-polarised): 4.0 to 4.5 min each on 16 vCPUs (Intel Xeon).", "PBEsol+U single point, 2 runs (18 atoms, 12 k-points, spin-polarised): 23 to 27 s each on 4 vCPUs (Intel Xeon).", "PBEsol+U search for the lowest filling of the orbitals (18 atoms, 12 k-points, spin-polarised, light settings): 75 s on 4 vCPUs (Intel Xeon).", "Together these used 2.4 vCPU-hours."]}}